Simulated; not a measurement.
{"formula": "Ba2AgAu", "space_group": "P2_1/m", "property": "orbital make-up of the electronic states", "method": {"name": "r²SCAN, with Löwdin's projections of the states", "program": "our DFT code", "known_error": "In our tests on 61 crystals, our DFT code and VASP agreed within 0.05 eV on a centre and 1 point on a share nine times in ten, but another choice of orbitals often changes a share by 10 to 60% of itself, and typically moves a centre by 0.1 eV, or by 0.3 for an early metal's d and 0.7 for a metal's p."}, "notes": ["Our DFT code projects the states on free atoms' orbitals, made orthogonal by Löwdin's method, and our own script averages over energy, so counts and shares are approximate.", "A shell's centre is the mean energy of the middle 80% of its filled states, over all its element's atoms, and its marks are the means around their 10% and 90% points. Its count includes its share of the bonds, so a formally empty shell has one too.", "Energies are from the Fermi level, and states are counted down to −12 eV, or −17 for Ba 5p. A shell may have gaps between its marks, so its centre is a mean and needn't be a level. Weight in a distant band can pull a mark far out, and the centre too.", "Densities of states are of both spins, and are converged to about 5%, except beside narrow peaks and in dips. Those at the Fermi level are averaged over about 0.1 eV, so beside a steep edge they take in its tail.", "The rest of the states lies in shells that aren't named, such as most elements' outer s, or in no orbital, as between the atoms. Most metals' empty p shells aren't projected on, so their neighbours' counts and shares take in part of that weight.", "The empty d shell of Ba is projected on for the shares, and not for the counts.", "The d shell of Ba is wide enough to take in part of the neighbours' states, so its weight at the Fermi level can be too high.", "These states are calculated without spin–orbit coupling, which would split Au 5d and Ba 5p."], "structure": {"cell": {"a": 6.519, "b": 4.99, "c": 8.557, "beta": 90.43}, "sites": [["Ba", "2e", 0.1295, 0.25, 0.1927], ["Ba", "2e", 0.358, 0.25, 0.6746], ["Ag", "2e", 0.6116, 0.25, 0.0318], ["Au", "2e", 0.8581, 0.25, 0.54]], "relaxed_in": "r²SCAN", "starting_structure": "a calculated one from the Open Quantum Materials Database"}, "values": {"filled_shells": {"Ba 5p": {"electrons_per_atom": 6.0, "centre_eV": -14.39, "lower_mark_eV": -14.6, "upper_mark_eV": -14.2}, "Ag 4d": {"electrons_per_atom": 9.9, "centre_eV": -4.93, "lower_mark_eV": -5.4, "upper_mark_eV": -4.4}, "Au 5d": {"electrons_per_atom": 9.8, "centre_eV": -4.64, "lower_mark_eV": -5.2, "upper_mark_eV": -4.1}}, "states_at_the_fermi_level_per_eV_per_atom": 0.63, "mean_states_per_eV_per_atom_in_ranges_from_the_fermi_level": {"−1.5 to 0 eV": 0.34, "−0.3 to 0 eV": 0.57, "0 to 0.3 eV": 0.77, "0 to 1.5 eV": 1.14}, "shares_at_the_fermi_level_percent": {"Ba 5d": 66, "Au 5d": 1, "Ag 4d": 1, "the rest": 32}, "states_at_the_fermi_level_per_eV_per_atom_of_its_element": {"Ba 5d": 0.82, "Ag 4d": 0.022, "Au 5d": 0.033}}, "ground_state": {"method": "r²SCAN", "program": "our DFT code", "energy_above_hull_meV_per_atom": 0, "magnetic_order": "none"}, "notes_on_the_results": {"notes": ["Within 1.5 eV of the Fermi level the density of states, per eV and atom and averaged over about 0.1 eV, is highest (1.91) at +1.20 eV. Within 1.5 eV of the Fermi level it is lowest (0.011) at −1.25 eV."]}, "run_times": {"this_property": ["Our DFT code, r²SCAN single point with density of states, 2 runs (8 atoms, 168 k-points, 1,040-point k-mesh for the density of states): 36 s each on 16 vCPUs (AMD EPYC).", "Of these, the runs added for the analysis of the shells (methods run: r²SCAN) used 9.6 vCPU-minutes.", "Of these, the runs added for the analysis of the Fermi level (methods run: r²SCAN) used 9.6 vCPU-minutes.", "A calculation may also rest on runs that weren't added for it."]}}